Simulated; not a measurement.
{"material": "amorphous SiO₂/largely crystalline HfO₂ with an oxide layer of 50% Gd and 50% Ti", "family": "dipole layers between amorphous silica and largely crystalline hafnia", "design": {"dopant": "Gd", "codopant": "Ti", "share": 50}, "added_cations_1e14_per_cm2": {"Gd": 3.63, "Ti": 3.63}, "method": "Learned potentials made this structure. NEP89 quenched the two films, and PET-MAD relaxed them, and then, with every mass set to 25 u, melted the middle of the stack at 5000 K, held it at 3200 K for 4.5 ps, cooled it to 1400 K in 9 ps and then to 100 K, and relaxed it. r²SCAN in VASP at 420 eV (PAW, Γ point, dipole correction) then relaxed it for up to 12 steps, towards 0.12 eV/Å. Atoms tagged 0 stayed where the potentials put them, and those tagged 2 moved as one body. A threshold shift is the vacuum step of a blank, which is the same stack with a layer of HfO₂, less this stack's. The learned potential is poor for open 4f shells, so it melted Y in place of Gd, and only the DFT relaxation tells the two apart. There Gd is trivalent, with its 4f electrons held in the core, so their levels are left out of the gap. Our DFT code has no PAW file of Eu, Gd or Yb with 4f in the core, so VASP calculated these cells. The undoped ones are our DFT code's.", "check_against_measurements": "This method missed its check: for six elements, differences between mean shifts were 0.32 V off, where 0.25 was allowed and predicting no change gives 0.44. That supports a large change's direction, and not its size. The other quantities are unchecked. Measured with Gd alone, in other stacks: about −0.35 V from a cap of unknown dose, though +0.11 V without the gate's silicon overlayer (Caraveo-Frescas et al., Applied Physics Letters, 2012). Measured with Ti alone, in other stacks: about +0.25 V for 1 nm of its oxide (Maeng et al., Applied Physics Letters 96, 082905, 2010).", "limits": "There is no silicon channel, gate metal or fixed charge, and the layer was put at the interface by hand. The potentials have no explicit long-range electrostatics. PET-MAD's energies favour large dipoles more than r²SCAN's do, so it probably exaggerates differences between layers. The slab's free faces can set its gap. The melt's height is fixed by an assumed volume for each oxide, which the added thickness mostly repeats.", "note": "This is one small glass. Its step scatters from glass to glass by 0.6 to 1.2 V, depending on the layer, so only the mean of many is a prediction. A state's shares are of its weight inside VASP's PAW spheres, and another division would give other shares.", "zero_of_the_shifts": "The blank only adds HfO₂ to HfO₂, which should shift nothing, yet its vacuum step lies 0.26 ± 0.05 V from that of the stack with no layer, for an unknown cause. So the zero of these shifts is unsure by about that much, and those from the blank were mostly more negative than the measured ones.", "threshold_shift_of_all_cells_V": {"mean": -0.309, "standard_error": 0.072, "cells": 126, "mean_from_the_stack_with_no_layer": -0.04}, "r2SCAN": {"vacuum_step_hafnia_less_silica_eV": -0.625, "slab_gap_eV": 2.951, "highest_filled_state_shares": {"O": 0.94, "Si": 0.0, "Hf": 0.06, "Ti": 0.0, "Gd": 0.0}, "lowest_empty_state_shares": {"O": 0.1, "Si": 0.0, "Hf": 0.05, "Ti": 0.85, "Gd": 0.0}, "threshold_shift_V": -0.726, "largest_force_left_eV_per_angstrom": 0.444, "dopants": {"Gd": {"effective_coordination_number": 5.26, "oxygen_bond_angstrom": 2.3, "share_of_its_oxygens_on_Si": 0.33, "share_of_its_oxygens_on_Hf": 0.61}, "Ti": {"effective_coordination_number": 4.35, "oxygen_bond_angstrom": 1.889, "share_of_its_oxygens_on_Si": 0.06, "share_of_its_oxygens_on_Hf": 0.69}}, "Si_O_Si_bridges": 45, "oxygens_on_one_Si": 6, "O_O_bonds": 0}, "structure_from_the_learned_potentials": {"cell_angstrom": [10.5, 10.5, 29.0], "elements": "O O O O Si O O Si O Si O Si O O O O O Si Si O O Si Si Si O Si O O O Si O O O Si Si O O O Si O Si O O Si O Si O O Si O O O O O Si O O O O O O Si O Si Si O O O Si O O Si O O Hf O O O O O Hf O Hf Hf O O O Hf Hf O Hf Hf O O Hf Hf O O O O O O O O O Hf O O Hf Hf O O O O O O O Hf O O O Hf Hf Hf O Hf Hf O O O Hf O O O Hf O O O Hf O Hf O Hf O O O O Ti Gd O Ti Gd O O O Ti O O O Ti O O O O Gd Gd", "tags": "1110101011001110101010100111111101010000011100000000000110011100111100011122121222121121222221111111221212212122121121211121112222122112211121221111111111111111111111", "positions_angstrom": [[1.718, 6.1, 13.083], [7.645, 8.318, 9.643], [9.542, 2.18, 12.16], [5.884, 2.443, 5.594], [0.457, 1.628, 11.51], [0.564, 1.267, 5.509], [6.984, 1.959, 12.078], [8.22, 1.629, 8.394], [8.793, 6.034, 9.486], [3.594, 3.639, 10.504], [4.979, 0.571, 7.359], [3.121, 4.092, 7.776], [4.533, 1.132, 12.391], [0.323, 9.076, 9.709], [0.397, 8.005, 12.139], [8.508, 2.124, 5.354], [8.84, 9.57, 11.469], [9.2, 8.319, 5.971], [1.537, 8.153, 9.127], [8.0, 7.351, 5.365], [5.658, 0.825, 9.996], [5.835, 0.018, 8.612], [7.669, 8.48, 11.231], [1.862, 1.843, 8.871], [3.276, 1.653, 5.725], [4.373, 7.917, 9.149], [8.423, 2.121, 9.883], [3.383, 4.706, 9.266], [10.28, 5.456, 11.566], [0.997, 6.536, 11.698], [8.025, 4.295, 11.398], [1.476, 6.806, 10.121], [7.012, 6.582, 7.642], [8.769, 5.688, 11.07], [3.934, 6.487, 6.264], [3.003, 8.744, 9.473], [9.583, 1.3, 7.591], [5.411, 6.386, 5.569], [4.66, 1.943, 6.543], [0.157, 7.94, 5.322], [6.974, 6.236, 6.041], [0.669, 0.023, 11.847], [3.057, 2.143, 9.921], [8.2, 2.698, 11.343], [1.915, 0.639, 7.779], [9.534, 1.0, 5.987], [1.792, 3.168, 7.908], [2.84, 7.321, 5.404], [8.152, 7.243, 8.602], [7.395, 0.229, 8.206], [2.162, 9.77, 5.518], [4.149, 7.168, 7.705], [7.429, 4.682, 5.722], [3.195, 5.057, 6.489], [1.643, 8.293, 5.901], [3.642, 8.584, 12.518], [4.842, 7.21, 10.565], [9.048, 9.944, 5.72], [7.467, 2.858, 7.636], [8.076, 6.985, 11.828], [5.14, 3.261, 10.835], [5.028, 7.92, 12.095], [4.41, 3.12, 7.633], [1.981, 0.748, 6.134], [5.514, 1.746, 11.331], [0.577, 1.762, 9.906], [5.475, 8.994, 8.745], [1.608, 2.111, 12.462], [7.337, 3.072, 6.028], [9.196, 7.953, 7.574], [1.437, 8.235, 7.498], [10.392, 9.238, 11.256], [3.918, 6.934, 16.506], [0.657, 0.613, 19.91], [2.2, 0.522, 23.25], [0.447, 6.92, 23.674], [0.765, 6.091, 19.329], [2.203, 9.768, 21.666], [9.028, 6.474, 17.737], [5.701, 9.776, 21.663], [9.199, 0.523, 23.248], [5.7, 7.248, 21.863], [9.275, 10.166, 19.591], [5.7, 0.525, 23.247], [8.571, 8.762, 14.151], [2.654, 2.05, 14.76], [5.7, 1.998, 21.857], [5.65, 10.273, 19.608], [7.451, 8.362, 22.146], [7.451, 4.48, 23.62], [5.7, 5.775, 23.251], [0.452, 3.108, 22.148], [3.951, 4.479, 23.623], [7.502, 0.737, 19.699], [7.582, 2.176, 18.034], [0.774, 2.017, 18.503], [5.957, 6.48, 18.727], [5.965, 0.987, 17.752], [3.858, 3.557, 20.073], [1.962, 3.616, 17.814], [0.45, 4.478, 23.62], [9.201, 7.244, 21.854], [2.031, 0.612, 17.732], [7.453, 6.922, 23.673], [7.586, 8.629, 19.907], [7.451, 3.112, 22.146], [2.2, 7.241, 21.86], [8.164, 5.986, 14.783], [3.949, 8.36, 22.15], [3.299, 4.898, 16.805], [7.45, 9.73, 23.621], [0.449, 9.727, 23.617], [0.574, 3.261, 20.023], [2.2, 1.991, 21.859], [4.009, 8.532, 20.003], [2.341, 9.596, 14.775], [3.948, 6.921, 23.678], [5.41, 4.562, 19.32], [9.201, 1.994, 21.859], [0.186, 8.165, 15.918], [7.046, 8.261, 16.135], [1.998, 4.669, 19.662], [3.95, 3.111, 22.148], [2.012, 3.809, 13.629], [8.557, 3.243, 16.505], [2.324, 9.875, 19.544], [2.2, 5.771, 23.252], [5.7, 4.526, 21.665], [3.949, 1.671, 23.674], [3.951, 9.729, 23.623], [2.895, 0.553, 15.918], [7.449, 1.672, 23.672], [9.198, 9.771, 21.663], [3.511, 5.849, 18.826], [7.462, 7.645, 18.134], [9.201, 4.521, 21.662], [0.45, 1.669, 23.678], [4.976, 4.039, 17.455], [0.384, 7.497, 18.029], [3.902, 0.597, 19.684], [9.2, 5.774, 23.246], [5.59, 8.989, 17.988], [0.451, 8.357, 22.145], [2.202, 4.52, 21.667], [10.341, 0.388, 15.311], [9.434, 1.373, 18.203], [7.758, 0.475, 15.86], [7.316, 7.441, 14.378], [9.162, 2.027, 14.75], [9.158, 9.13, 17.79], [4.118, 7.533, 18.249], [2.827, 0.083, 12.842], [5.716, 7.123, 13.357], [2.382, 8.412, 18.04], [7.096, 3.472, 19.432], [9.372, 9.426, 15.709], [6.276, 9.002, 11.803], [2.846, 4.186, 11.79], [3.162, 4.82, 14.878], [6.223, 10.152, 16.433], [4.784, 0.013, 15.51], [0.155, 3.731, 14.518], [0.368, 8.655, 19.841], [1.295, 6.027, 16.602], [2.192, 7.361, 14.953], [9.699, 5.134, 16.03]]}, "structure_after_r2SCAN": {"cell_angstrom": [10.5, 10.5, 29.0], "elements": "O O O O Si O O Si O Si O Si O O O O O Si Si O O Si Si Si O Si O O O Si O O O Si Si O O O Si O Si O O Si O Si O O Si O O O O O Si O O O O O O Si O Si Si O O O Si O O Si O O Hf O O O O O Hf O Hf Hf O O O Hf Hf O Hf Hf O O Hf Hf O O O O O O O O O Hf O O Hf Hf O O O O O O O Hf O O O Hf Hf Hf O Hf Hf O O O Hf O O O Hf O O O Hf O Hf O Hf O O O O Ti Gd O Ti Gd O O O Ti O O O Ti O O O O Gd Gd", "tags": "1110101011001110101010100111111101010000011100000000000110011100111100011122121222121121222221111111221212212122121121211121112222122112211121221111111111111111111111", "positions_angstrom": [[1.868, 6.125, 13.002], [7.611, 8.315, 9.625], [9.548, 2.253, 12.141], [5.884, 2.443, 5.594], [0.474, 1.706, 11.5], [0.564, 1.267, 5.509], [6.985, 1.947, 12.054], [8.22, 1.629, 8.394], [8.814, 6.059, 9.502], [3.691, 3.616, 10.432], [4.979, 0.571, 7.359], [3.121, 4.092, 7.776], [4.468, 1.156, 12.317], [0.34, 9.111, 9.679], [0.488, 8.08, 12.111], [8.508, 2.124, 5.354], [8.855, 9.621, 11.377], [9.2, 8.319, 5.971], [1.541, 8.168, 9.118], [8.0, 7.351, 5.365], [5.663, 0.774, 10.007], [5.835, 0.018, 8.612], [7.669, 8.54, 11.202], [1.862, 1.843, 8.871], [3.276, 1.653, 5.725], [4.373, 7.926, 9.15], [8.426, 2.144, 9.876], [3.417, 4.718, 9.245], [10.288, 5.541, 11.619], [1.047, 6.584, 11.691], [8.031, 4.331, 11.403], [1.471, 6.814, 10.089], [7.012, 6.582, 7.642], [8.783, 5.726, 11.09], [3.934, 6.487, 6.264], [3.006, 8.76, 9.469], [9.583, 1.3, 7.591], [5.411, 6.386, 5.569], [4.66, 1.943, 6.543], [0.157, 7.94, 5.322], [6.974, 6.236, 6.041], [0.68, 0.098, 11.779], [3.08, 2.138, 9.893], [8.179, 2.729, 11.333], [1.915, 0.639, 7.779], [9.534, 1.0, 5.987], [1.792, 3.168, 7.908], [2.84, 7.321, 5.404], [8.152, 7.243, 8.602], [7.395, 0.229, 8.206], [2.162, 9.77, 5.518], [4.149, 7.168, 7.705], [7.429, 4.682, 5.722], [3.195, 5.057, 6.489], [1.643, 8.293, 5.901], [3.665, 8.578, 12.655], [4.831, 7.266, 10.593], [9.048, 9.944, 5.72], [7.467, 2.858, 7.636], [8.085, 7.044, 11.817], [5.235, 3.224, 10.71], [5.056, 7.957, 12.13], [4.41, 3.12, 7.633], [1.981, 0.748, 6.134], [5.526, 1.722, 11.311], [0.584, 1.848, 9.899], [5.468, 8.993, 8.714], [1.579, 2.201, 12.501], [7.337, 3.072, 6.028], [9.196, 7.953, 7.574], [1.437, 8.235, 7.498], [10.413, 9.29, 11.226], [4.436, 7.021, 16.304], [1.132, 0.725, 19.631], [2.687, 0.648, 22.982], [0.934, 7.046, 23.406], [1.269, 6.212, 19.149], [2.69, 9.894, 21.398], [9.513, 6.56, 17.607], [6.188, 9.902, 21.394], [9.686, 0.649, 22.98], [6.187, 7.375, 21.595], [9.782, 10.276, 19.314], [6.187, 0.652, 22.979], [8.808, 8.729, 13.906], [3.049, 2.09, 14.648], [6.187, 2.125, 21.589], [6.126, 10.377, 19.375], [7.938, 8.488, 21.878], [7.938, 4.606, 23.351], [6.186, 5.901, 22.983], [0.938, 3.234, 21.88], [4.438, 4.605, 23.355], [7.992, 0.821, 19.375], [8.028, 2.27, 17.809], [1.272, 2.137, 18.248], [6.455, 6.587, 18.516], [6.348, 1.115, 17.462], [4.344, 3.664, 19.825], [2.482, 3.718, 17.58], [0.937, 4.604, 23.351], [9.688, 7.37, 21.585], [2.585, 0.761, 17.531], [7.94, 7.048, 23.405], [8.064, 8.756, 19.671], [7.938, 3.238, 21.877], [2.687, 7.367, 21.592], [8.429, 5.977, 14.55], [4.436, 8.486, 21.882], [3.798, 5.024, 16.605], [7.937, 9.856, 23.353], [0.936, 9.854, 23.349], [1.064, 3.373, 19.759], [2.687, 2.117, 21.59], [4.506, 8.659, 19.759], [2.927, 9.771, 15.032], [4.435, 7.047, 23.41], [5.894, 4.669, 19.098], [9.688, 2.12, 21.591], [0.537, 8.056, 15.609], [7.507, 8.294, 15.971], [2.489, 4.77, 19.42], [4.436, 3.238, 21.88], [2.366, 3.851, 13.59], [8.935, 3.382, 16.328], [2.799, 9.997, 19.298], [2.686, 5.898, 22.984], [6.186, 4.653, 21.396], [4.436, 1.797, 23.406], [4.438, 9.855, 23.355], [3.723, 0.778, 15.898], [7.936, 1.799, 23.404], [9.684, 9.898, 21.395], [4.016, 5.945, 18.626], [7.967, 7.739, 17.946], [9.688, 4.647, 21.394], [0.937, 1.795, 23.409], [5.471, 4.138, 17.232], [0.897, 7.572, 17.837], [4.391, 0.7, 19.451], [9.687, 5.9, 22.978], [6.067, 9.106, 17.76], [0.938, 8.483, 21.877], [2.689, 4.646, 21.399], [10.761, 0.232, 14.731], [9.937, 1.508, 17.892], [8.345, 0.508, 15.746], [7.544, 7.431, 14.215], [9.645, 2.083, 14.642], [9.664, 9.204, 17.544], [4.626, 7.635, 18.055], [2.745, 0.175, 13.002], [5.809, 7.161, 13.348], [2.86, 8.505, 17.84], [7.551, 3.546, 19.218], [9.769, 9.38, 15.39], [6.278, 9.06, 11.79], [3.024, 4.17, 11.749], [3.599, 4.909, 14.685], [6.764, 10.208, 16.218], [5.468, 0.089, 15.115], [0.582, 3.806, 14.517], [0.852, 8.781, 19.598], [1.833, 6.148, 16.478], [2.71, 7.478, 14.772], [10.082, 5.319, 15.828]]}, "run_times": ["melt and quench of 2 cells with the learned potential PET-MAD, 64 runs (166 atoms): 3,699 to 5,642 s each on 4 vCPUs (AMD EPYC).", "r²SCAN relaxation in VASP, 128 runs (166 atoms): 1,316 to 18,866 s each on 16 vCPUs (AMD EPYC, Intel Xeon).", "HSE06 single point in VASP, 4 runs (166 atoms): 1,279 to 2,992 s each on 16 vCPUs (AMD EPYC, Intel Xeon)."]}